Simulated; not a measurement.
{"material": "amorphous SiO₂/largely crystalline HfO₂ with an oxide layer of 75% Sr and 25% La", "family": "dipole layers between amorphous silica and largely crystalline hafnia", "design": {"dopant": "La", "codopant": "Sr", "share": 75}, "added_cations_1e14_per_cm2": {"La": 1.81, "Sr": 5.44}, "method": "Learned potentials made this structure. NEP89 quenched the two films, and PET-MAD relaxed them, and then, with every mass set to 25 u, melted the middle of the stack at 5000 K, held it at 3200 K for 4.5 ps, cooled it to 1400 K in 9 ps and then to 100 K, and relaxed it. r²SCAN at 500 eV (PAW, Γ point, dipole correction) then relaxed it for up to 12 steps, towards 0.12 eV/Å. Atoms tagged 0 stayed where the potentials put them, and those tagged 2 moved as one body. The undoped stacks' and crystalline oxides' values were calculated beforehand in the DFT code, with the same PAW files. A threshold shift is the vacuum step of a blank, which is the same stack with a layer of HfO₂, less this stack's.", "check_against_measurements": "This method missed its check: for six elements, differences between mean shifts were 0.32 V off, where 0.25 was allowed and predicting no change gives 0.44. That supports a large change's direction, and not its size. The other quantities are unchecked. Measured with Sr alone, in other stacks: the most negative of five caps of unknown dose (Kirsch et al., Applied Physics Letters, 2008), whose shifts were 0.25 to 0.6 V in size (Sivasubramani et al., VLSI Symposium 2007).", "limits": "There is no silicon channel, gate metal or fixed charge, and the layer was put at the interface by hand. The potentials have no explicit long-range electrostatics. PET-MAD's energies favour large dipoles more than r²SCAN's do, so it probably exaggerates differences between layers. The slab's free faces can set its gap. The melt's height is fixed by an assumed volume for each oxide, which the added thickness mostly repeats.", "note": "This is one small glass. Its step scatters from glass to glass by 0.6 to 1.2 V, depending on the layer, so only the mean of many is a prediction. A state's shares are as the DFT code divides it among the atoms, and another division would give other shares.", "zero_of_the_shifts": "The blank only adds HfO₂ to HfO₂, which should shift nothing, yet its vacuum step lies 0.26 ± 0.05 V from that of the stack with no layer, for an unknown cause. So the zero of these shifts is unsure by about that much, and those from the blank were mostly more negative than the measured ones.", "threshold_shift_of_all_cells_V": {"mean": -1.017, "standard_error": 0.077, "cells": 128, "mean_from_the_stack_with_no_layer": -0.752}, "r2SCAN": {"vacuum_step_hafnia_less_silica_eV": -0.729, "slab_gap_eV": 4.243, "highest_filled_state_shares": {"O": 0.94, "Si": 0.02, "Hf": 0.02, "Sr": 0.01, "La": 0.0}, "lowest_empty_state_shares": {"O": 0.54, "Si": 0.04, "Hf": 0.06, "Sr": 0.17, "La": 0.18}, "threshold_shift_V": -0.278, "largest_force_left_eV_per_angstrom": 0.046, "dopants": {"La": {"effective_coordination_number": 4.59, "oxygen_bond_angstrom": 2.365, "share_of_its_oxygens_on_Si": 0.3, "share_of_its_oxygens_on_Hf": 0.6}, "Sr": {"effective_coordination_number": 5.23, "oxygen_bond_angstrom": 2.559, "share_of_its_oxygens_on_Si": 0.59, "share_of_its_oxygens_on_Hf": 0.45}}, "Si_O_Si_bridges": 43, "oxygens_on_one_Si": 10, "O_O_bonds": 0}, "structure_from_the_learned_potentials": {"cell_angstrom": [10.5, 10.5, 29.0], "elements": "O Si O Si O O O O O O Si O Si O O O O Si O Si O O O Si O O Si O O O O Si Si Si O O Si O Si O O O O O O O Si Si Si O Si O Si Si O Si O O O O Si O Si Si O O O O O O Si O O Hf O O Hf Hf Hf Hf O Hf O O Hf O Hf Hf Hf Hf O Hf O O O Hf O O Hf Hf O O O O O O O O O O O Hf Hf O O O O O Hf O Hf Hf O Hf Hf O O O Hf O O O O O O O Hf O O O O O O O Sr O O O O O Sr Sr Sr O O Sr O O Sr La La", "tags": "01110011101001001010010001100110000011100011000111010000011110111111101121121222211212222111122112211222212212121121222121121112222112111112121111111111111111111", "positions_angstrom": [[3.092, 1.121, 7.512], [8.602, 8.321, 13.492], [5.31, 5.984, 9.719], [8.577, 9.078, 10.518], [2.183, 6.984, 5.72], [3.866, 6.94, 7.761], [1.754, 2.028, 9.703], [1.764, 6.042, 12.557], [2.279, 0.203, 11.602], [9.058, 6.115, 8.43], [2.796, 9.648, 10.458], [5.565, 9.463, 7.353], [1.804, 0.98, 8.477], [0.334, 6.322, 10.486], [3.583, 2.873, 5.698], [0.832, 9.074, 6.359], [8.787, 2.59, 10.426], [8.568, 6.41, 6.919], [1.924, 9.979, 9.142], [7.041, 9.083, 7.915], [3.903, 4.361, 7.995], [7.686, 6.986, 14.018], [1.005, 6.893, 8.032], [4.42, 4.039, 6.48], [9.868, 6.897, 6.03], [8.395, 8.128, 11.831], [5.586, 0.417, 10.786], [9.535, 0.22, 5.351], [8.294, 2.97, 7.98], [0.274, 1.913, 11.886], [4.345, 10.044, 10.119], [8.001, 0.454, 5.884], [0.483, 0.132, 6.086], [3.167, 1.306, 5.906], [6.786, 10.088, 5.146], [8.024, 4.979, 6.297], [4.278, 2.948, 12.36], [10.122, 8.178, 13.948], [10.275, 6.98, 9.109], [7.524, 7.674, 7.161], [7.779, 2.079, 5.705], [0.487, 0.898, 7.532], [7.253, 8.956, 9.529], [9.755, 8.454, 9.55], [7.997, 10.326, 7.413], [5.934, 3.531, 6.687], [3.774, 6.914, 6.117], [7.528, 2.505, 9.393], [1.767, 1.728, 11.321], [2.532, 8.112, 10.957], [7.532, 3.424, 6.629], [4.757, 4.342, 11.656], [3.947, 5.738, 8.868], [5.308, 9.598, 5.756], [4.627, 8.132, 5.405], [0.841, 7.464, 6.508], [4.285, 0.281, 5.339], [6.646, 1.131, 9.663], [9.03, 0.05, 11.037], [7.979, 9.657, 14.058], [9.201, 1.555, 11.657], [4.343, 5.45, 5.652], [1.912, 6.556, 11.074], [5.975, 4.853, 10.703], [6.507, 3.702, 9.722], [4.693, 2.89, 13.891], [2.673, 2.806, 12.087], [2.77, 5.724, 9.972], [10.485, 1.4, 19.726], [1.712, 0.873, 5.274], [7.884, 6.499, 15.658], [9.393, 5.862, 15.623], [3.879, 3.096, 21.848], [6.835, 8.288, 18.396], [2.512, 2.964, 18.22], [9.079, 8.342, 23.802], [1.436, 8.281, 18.557], [10.376, 3.091, 23.43], [2.465, 8.344, 22.329], [5.128, 3.092, 23.432], [6.6, 10.092, 22.04], [6.832, 1.126, 18.07], [7.971, 6.513, 18.383], [9.128, 6.59, 21.844], [9.418, 10.091, 19.76], [9.079, 1.344, 23.802], [10.376, 6.591, 23.43], [10.377, 10.09, 23.431], [7.713, 1.341, 22.326], [1.645, 4.889, 18.164], [2.803, 10.098, 18.153], [4.031, 3.135, 19.581], [5.333, 4.919, 19.966], [9.128, 10.09, 21.845], [3.83, 8.344, 23.806], [6.587, 4.899, 18.339], [2.919, 6.713, 18.172], [3.83, 4.848, 23.806], [2.464, 4.844, 22.33], [4.19, 6.656, 19.748], [5.546, 9.91, 17.819], [1.02, 4.842, 23.852], [3.83, 1.345, 23.805], [9.08, 4.843, 23.803], [1.351, 6.593, 22.041], [7.951, 1.26, 20.126], [9.13, 3.092, 21.844], [6.273, 8.341, 23.85], [1.687, 8.251, 16.444], [6.601, 3.091, 22.041], [4.996, 1.735, 11.548], [5.127, 10.091, 23.431], [1.376, 1.219, 18.237], [7.724, 3.11, 18.277], [6.272, 1.341, 23.853], [5.286, 8.417, 19.882], [1.35, 3.092, 22.043], [1.351, 10.094, 22.042], [7.714, 4.841, 22.327], [0.231, 9.888, 18.176], [2.463, 1.343, 22.331], [9.315, 6.669, 19.789], [10.492, 8.364, 20.106], [7.713, 8.342, 22.327], [4.142, 10.192, 19.667], [2.715, 4.869, 20.08], [8.104, 10.023, 18.193], [3.879, 10.093, 21.847], [5.127, 6.591, 23.43], [6.6, 6.591, 22.04], [3.879, 6.594, 21.846], [0.362, 6.491, 18.504], [7.488, 7.925, 16.392], [1.022, 8.342, 23.854], [8.207, 4.832, 20.229], [2.804, 1.313, 20.205], [9.124, 3.0, 19.759], [5.06, 3.665, 17.8], [0.325, 1.583, 16.652], [1.022, 1.341, 23.854], [5.448, 6.728, 17.997], [6.272, 4.84, 23.852], [2.741, 8.359, 20.185], [7.376, 1.404, 16.226], [9.462, 10.029, 16.01], [8.444, 2.125, 12.931], [7.085, 5.548, 11.591], [10.395, 3.907, 18.534], [5.236, 1.441, 19.423], [6.903, 5.252, 16.149], [9.228, 3.38, 16.264], [9.25, 4.836, 11.931], [6.552, 1.053, 13.939], [4.103, 7.062, 14.671], [1.905, 4.924, 16.227], [4.396, 4.564, 15.592], [7.99, 8.343, 20.162], [6.185, 9.977, 11.921], [5.692, 7.538, 12.54], [4.035, 8.237, 16.452], [1.165, 6.68, 14.84]]}, "structure_after_r2SCAN": {"cell_angstrom": [10.5, 10.5, 29.0], "elements": "O Si O Si O O O O O O Si O Si O O O O Si O Si O O O Si O O Si O O O O Si Si Si O O Si O Si O O O O O O O Si Si Si O Si O Si Si O Si O O O O Si O Si Si O O O O O O Si O O Hf O O Hf Hf Hf Hf O Hf O O Hf O Hf Hf Hf Hf O Hf O O O Hf O O Hf Hf O O O O O O O O O O O Hf Hf O O O O O Hf O Hf Hf O Hf Hf O O O Hf O O O O O O O Hf O O O O O O O Sr O O O O O Sr Sr Sr O O Sr O O Sr La La", "tags": "01110011101001001010010001100110000011100011000111010000011110111111101121121222211212222111122112211222212212121121222121121112222112111112121111111111111111111", "positions_angstrom": [[3.092, 1.121, 7.512], [8.953, 8.274, 13.339], [5.301, 5.975, 9.733], [8.688, 9.145, 10.411], [2.183, 6.984, 5.72], [3.866, 6.94, 7.761], [1.806, 2.023, 9.708], [1.87, 5.962, 12.451], [2.4, 0.19, 11.574], [9.058, 6.115, 8.43], [2.878, 9.626, 10.423], [5.565, 9.463, 7.353], [1.804, 0.98, 8.477], [0.328, 6.408, 10.494], [3.583, 2.873, 5.698], [0.832, 9.074, 6.359], [8.821, 2.621, 10.412], [8.568, 6.41, 6.919], [1.983, 9.982, 9.128], [7.041, 9.083, 7.915], [3.903, 4.361, 7.995], [8.182, 6.815, 13.746], [1.005, 6.893, 8.032], [4.42, 4.039, 6.48], [9.868, 6.897, 6.03], [8.612, 8.15, 11.695], [5.643, 0.432, 10.704], [9.535, 0.22, 5.351], [8.294, 2.97, 7.98], [0.373, 1.873, 11.882], [4.461, 9.906, 10.116], [8.001, 0.454, 5.884], [0.483, 0.132, 6.086], [3.167, 1.306, 5.906], [6.786, 10.088, 5.146], [8.024, 4.979, 6.297], [4.376, 2.871, 12.281], [10.493, 8.194, 13.754], [10.272, 6.994, 9.089], [7.524, 7.674, 7.161], [7.779, 2.079, 5.705], [0.487, 0.898, 7.532], [7.29, 8.964, 9.528], [9.803, 8.522, 9.384], [7.997, 10.326, 7.413], [5.934, 3.531, 6.687], [3.774, 6.914, 6.117], [7.56, 2.518, 9.391], [1.869, 1.715, 11.326], [2.557, 8.099, 10.906], [7.532, 3.424, 6.629], [4.843, 4.321, 11.689], [3.947, 5.738, 8.868], [5.308, 9.598, 5.756], [4.627, 8.132, 5.405], [0.841, 7.464, 6.508], [4.285, 0.281, 5.339], [6.714, 1.115, 9.588], [9.125, 0.105, 10.948], [8.211, 9.523, 13.948], [9.296, 1.603, 11.61], [4.343, 5.45, 5.652], [1.928, 6.566, 11.001], [6.018, 4.84, 10.689], [6.498, 3.681, 9.692], [4.961, 2.665, 13.746], [2.743, 2.785, 12.15], [2.733, 5.695, 9.908], [11.311, 1.268, 19.372], [1.712, 0.873, 5.274], [8.535, 6.301, 15.328], [9.982, 5.564, 15.046], [4.763, 2.955, 21.521], [7.641, 8.13, 18.094], [3.294, 2.829, 17.89], [9.964, 8.202, 23.475], [2.236, 8.149, 18.252], [11.261, 2.95, 23.103], [3.349, 8.203, 22.002], [6.013, 2.951, 23.105], [7.484, 9.951, 21.713], [7.654, 0.974, 17.844], [8.744, 6.332, 18.084], [10.013, 6.45, 21.518], [10.255, 9.944, 19.431], [9.964, 1.204, 23.475], [11.26, 6.45, 23.103], [11.262, 9.95, 23.104], [8.598, 1.201, 22.0], [2.433, 4.751, 17.843], [3.611, 9.959, 17.825], [4.825, 2.984, 19.253], [6.152, 4.772, 19.645], [10.013, 9.95, 21.518], [4.715, 8.204, 23.479], [7.357, 4.732, 18.017], [3.702, 6.58, 17.85], [4.714, 4.708, 23.479], [3.348, 4.704, 22.004], [5.001, 6.513, 19.416], [6.349, 9.778, 17.514], [1.905, 4.701, 23.526], [4.714, 1.204, 23.478], [9.964, 4.702, 23.476], [2.236, 6.453, 21.714], [8.795, 1.114, 19.791], [10.014, 2.951, 21.517], [7.157, 8.2, 23.523], [2.438, 8.166, 16.137], [7.486, 2.95, 21.714], [4.881, 1.755, 11.229], [6.012, 9.95, 23.104], [2.173, 1.07, 17.87], [8.523, 2.978, 17.978], [7.156, 1.201, 23.526], [6.122, 8.269, 19.566], [2.235, 2.951, 21.716], [2.235, 9.953, 21.715], [8.599, 4.701, 22.0], [1.026, 9.749, 17.839], [3.348, 1.202, 22.004], [10.122, 6.517, 19.458], [11.329, 8.216, 19.783], [8.598, 8.202, 22.0], [4.961, 10.046, 19.34], [3.536, 4.736, 19.746], [8.904, 9.852, 17.892], [4.763, 9.952, 21.52], [6.012, 6.45, 23.104], [7.484, 6.45, 21.713], [4.764, 6.454, 21.519], [1.137, 6.369, 18.122], [8.353, 7.723, 16.106], [1.906, 8.201, 23.527], [9.073, 4.691, 19.924], [3.641, 1.171, 19.871], [9.957, 2.87, 19.428], [5.826, 3.508, 17.472], [1.107, 1.439, 16.304], [1.906, 1.2, 23.527], [6.228, 6.592, 17.671], [7.156, 4.7, 23.525], [3.586, 8.23, 19.854], [8.204, 1.265, 15.997], [10.109, 9.952, 15.68], [8.596, 2.159, 12.925], [7.174, 5.538, 11.508], [11.189, 3.784, 18.187], [6.061, 1.308, 19.138], [7.581, 5.074, 15.851], [9.949, 3.144, 15.878], [9.337, 5.018, 12.222], [6.861, 0.976, 13.979], [4.786, 7.003, 14.336], [2.639, 4.85, 15.911], [5.06, 4.514, 15.29], [8.834, 8.185, 19.831], [6.319, 10.139, 11.906], [6.035, 7.643, 12.296], [4.77, 8.132, 16.145], [1.667, 6.608, 14.665]]}, "run_times": ["melt and quench of 2 cells with the learned potential PET-MAD, 64 runs (161 atoms): 2,054 to 5,359 s each on 4 vCPUs (AMD EPYC, Intel Xeon).", "r²SCAN relaxation, 128 runs (161 atoms): 134 to 1,491 s each on 16 vCPUs (AMD EPYC, Intel Xeon).", "HSE06 single point, 4 runs (161 atoms): 350 to 534 s each on 16 vCPUs (AMD EPYC)."]}